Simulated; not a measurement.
{"formula": "Cs2KMnF6", "space_group": "I4/mmm", "property": "the bulk modulus, at the volume where the RPA's energy is least", "method": {"name": "the RPA on the bulk modulus, starting from the crystal as relaxed in r²SCAN+U (U = 1.7 eV on Mn)", "program": "VASP 6.6.1; our DFT code", "in_general": "Exact exchange plus correlation in the random-phase approximation (RPA), on r²SCAN's orbitals (usually PBEsol's with Na), at five volumes, without vibrations. The ground state's method gives the curve's shape. Against measurements listed by Goldzak et al. (2022) and Levämäki et al. (2014), it missed on average by 2% for seven simple insulators, 4% for ten nonmagnetic transition metals and 7% for five soft metals. r²SCAN missed by 3, 8 and 6%. VASP gives the exchange and correlation energies, or our DFT code for a soft metal, and the other repeats them only in a separate check. Our own scripts choose the cells, combine and extrapolate the runs, and fit the curve.", "caveats": ["The error is judged from the energies' scatter and their changes with the settings, and from the error of the volume, on which a modulus depends steeply. It leaves out the RPA's own error."]}, "notes": ["VASP calculated the energy by the RPA, with exact exchange, on r²SCAN's orbitals, at 15.13, 16.72, 18.48, 20.42 and 22.57 Å³ per atom. The cell's shape changes as it does under a slight pressure in r²SCAN+U. At each volume, r²SCAN+U relaxed the atoms.", "The error is judged from the energies' scatter and their changes with the settings, and from the error of the volume, on which a modulus depends steeply. It leaves out the RPA's own error. The calculations went as far as 54 k-points, with reduced cutoffs on the finest mesh."], "caution": "Some of these results are doubtful; see the notes after them.", "values": {"bulk_modulus_by_the_RPA_in_GPa": null}, "structure": {"cell": {"a": 6.293, "c": 9.332}, "sites": [["Cs", "4d", 0, 0.5, 0.25], ["K", "2a", 0, 0, 0], ["Mn", "2b", 0, 0, 0.5], ["F", "4e", 0, 0, 0.2743], ["F", "8h", 0.2893, 0.2893, 0]], "relaxed_in": "r²SCAN+U (U = 1.7 eV on Mn)", "starting_structure": "a calculated one from the Materials Project"}, "notes_on_the_results": {"notes": ["Bulk modulus by the RPA: 41 ± 10 GPa, at zero pressure and without vibrations. That is at 18.33 Å³ per atom, where its energy is least.", "This result is too unsure to count as a result, since its error is over 15% of the modulus.", "From the same cells r²SCAN+U gives 39 GPa, at its own 18.48 Å³ per atom. The two methods' own moduli differ by no more than the error, so this doesn't settle which is the larger.", "At those volumes the RPA's energy lies 108, 21, 0, 24 and 77 meV per atom above the lowest of them, and r²SCAN+U's figures are 116, 26, 0, 20 and 70.", "It was run with spin, in the magnetic order that it was relaxed in. r²SCAN's orbitals give it up to 3.6 μB on an atom at the smallest volume, and 3.7 at the largest.", "r²SCAN+U's curve is scaled and tilted to fit the RPA's energies, which scatter about it by 0.5 meV per atom. The symmetry is kept, so nothing here tests whether the crystal is stable."]}, "run_times": {"this_calculation": ["Our DFT code, r²SCAN+U relaxation in a fixed cell, 7 runs (10 atoms, 200 k-points, spin-polarised): from 11 s (1 step) to 18 s (4 steps) on 16 vCPUs, summing to 93 s."]}}